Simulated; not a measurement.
{"formula": "La2PdTe3", "space_group": "Pnma", "property": "relaxed structure and formation energy", "method": {"name": "r²SCAN+rVV10", "program": "dft"}, "notes": ["The values with spin–orbit coupling rest on a further run, with no atom moved. All the others leave it out.", "The hull is built from a list of measured and predicted phases of these elements, in the same method. Most of those were relaxed by a learned potential and then loosely by DFT, which in a few left the potential's cell as it was.", "In our tests the cohesive energies of 22 transition metals missed by 0.4 eV per atom on average, and a compound carries its elements' errors in proportion.", "A label such as La1 counts that element's sites, in the structure's order.", "Our list of phases has no other structure of this formula, so none was compared.", "Without spin–orbit coupling, a narrow gap in r²SCAN+rVV10 of a compound of Sb, Te, Hg or Tl can be too wide as well as too narrow."], "caution": "Some of these results are doubtful; see the notes after them.", "structure": {"cell": {"a": 12.675, "b": 4.507, "c": 12.312}, "sites": [["La", "4c", 0.031, 0.25, 0.1867], ["La", "4c", 0.2002, 0.25, 0.4903], ["Pd", "4c", 0.2866, 0.25, 0.7531], ["Te", "4c", 0.1171, 0.25, 0.9355], ["Te", "4c", 0.2975, 0.25, 0.1841], ["Te", "4c", 0.4575, 0.25, 0.8785]], "relaxed_in": "r²SCAN+rVV10", "before_relaxation": {"source": "a calculated one from the Alexandria database", "space_group": "Pnma", "cell": {"a": 12.768, "b": 4.521, "c": 12.334}, "sites": [["La", "4c", 0.0325, 0.25, 0.1873], ["La", "4c", 0.2019, 0.25, 0.4878], ["Pd", "4c", 0.2853, 0.25, 0.7555], ["Te", "4c", 0.1162, 0.25, 0.9344], ["Te", "4c", 0.2991, 0.25, 0.1824], ["Te", "4c", 0.458, 0.25, 0.879]]}}, "values": {"formation_energy_eV_per_atom": -1.606, "energy_above_hull_meV_per_atom": 0, "cohesive_energy_eV_per_atom": 5.01, "band_gap_eV": 0.45, "gap_is_direct": false, "least_direct_gap_eV": 0.46, "density_g_per_cm3": 7.24, "volume_Å3_per_atom": 29.3, "magnetic_order": "none", "formation_energy_with_spin_orbit_eV_per_atom": -1.598, "band_gap_with_spin_orbit_eV": 0.39, "least_direct_gap_with_spin_orbit_eV": 0.42, "dimensions_of_bonding": 3, "is_polar": false, "nearest_neighbours_Å": {"Pd–Te": 2.63, "La–Te": 3.27}, "neighbours": {"La1": "7 Te at 3.27 to 3.38 Å and 2 Pd at 3.33 Å", "La2": "7 Te at 3.28 to 3.47 Å and 3 Pd (1 at 3.42 and 2 at 3.69 Å) [1 more Te at 3.97 Å]", "Pd": "4 Te (2 at 2.63, 1 at 2.66 and 1 at 3.11 Å) and 5 La (2 at 3.33, 1 at 3.42 and 2 at 3.69 Å)", "Te1": "1 Pd at 3.11 Å and 5 La (1 at 3.28 and 4 at 3.30 Å)", "Te2": "2 Pd at 2.63 Å (118° apart) and 4 La (2 at 3.28, 1 at 3.36 and 1 at 3.38 Å)", "Te3": "1 Pd at 2.66 Å and 5 La (2 at 3.27, 2 at 3.31 and 1 at 3.47 Å)"}, "lowest_mixture_of_other_formulas": [{"formula": "La2Te3", "space_group": "Pnma", "share_of_atoms": 0.595, "formation_energy_eV_per_atom": -1.885, "structure_is_by_analogy": true}, {"formula": "La3Pd3Te4", "space_group": "I-43d", "share_of_atoms": 0.238, "formation_energy_eV_per_atom": -1.395, "structure_is_from": "Alexandria"}, {"formula": "LaPd4Te2", "space_group": "P4_2/mnm", "share_of_atoms": 0.167, "formation_energy_eV_per_atom": -0.817, "structure_is_from": "Alexandria"}], "energy_above_that_mixture_meV_per_atom": -16}, "notes_on_the_results": {"notes": ["DFT reaches this structure both by itself and after a learned potential has taken the relaxation's first steps. No distortion of lower symmetry was looked for, except any that an order of spins or orbitals brings, so the crystal may be unstable against one.", "With a gap as narrow as this crystal's, r²SCAN+rVV10 can put the wrong valley lowest, as it does in Ge.", "Through its 7 Te, La1 shares edges with 10 La and 4 Pd, and corners with 6 La and 1 Pd. Through its 7 Te, La2 shares faces with 2 La, edges with 8 La and 3 Pd, and corners with 4 La and 3 Pd. Through its 4 Te, Pd shares edges with 7 La, and corners with 4 La and 2 Pd (Pd–Te–Pd 118°).", "The formation energy is relative to double hcp La, fcc Pd (ferromagnetic in r²SCAN+rVV10, unlike the real metal; the moments lower that metal by about 10 meV per Pd atom) and trigonal Te.", "No moments survive from a start with parallel spins.", "The band gap is indirect, from Γ to a point near k = (0, 0, 0.3). At their nearest, the two edges' k-points lie 0.15 Å⁻¹ apart. The least direct gap lies at a point near k = (0, 0, 0.3). Here k is in the reciprocal axes of the conventional cell.", "Spin–orbit coupling changes the gap by at most a third, and on average narrows the direct gaps by under a third of the least one, so the bands are taken not to be inverted by it. Its band edges weren't searched for again with spin–orbit coupling, so its gap with that may be too wide."], "on_the_method": {"known_error": "On compounds with a large volume per atom in our tests, it missed measured formation enthalpies by 0.06 eV per atom and volumes by 1.7% on average. Its competing phases and elements may have used any of our builds. Put on one zero, their energies agreed within 0.13 meV per atom in nine of ten, but about one magnetic run in fifty ended in another state."}}, "run_times": {"relaxation_and_ground_state": ["The learned potential PET-MAD, first guess at the structure, which DFT may not use (24 atoms): 16 s on 4 vCPUs (AMD EPYC).", "r²SCAN+rVV10 single point, 3 runs (24 atoms): from 30 s (20 k-points) to 46 s (12 k-points, spin-polarised) on 4 vCPUs (Intel Xeon), summing to 2.0 min.", "r²SCAN+rVV10 single point, 3 runs (24 atoms): from 15 s (72 k-points) to 24 s (64 k-points) on 16 vCPUs (Intel Xeon), summing to 59 s.", "r²SCAN+rVV10 relaxation, 2 runs (24 atoms, 6 steps): 20 s (12 k-points) and 29 s (32 k-points) on 16 vCPUs (Intel Xeon).", "r²SCAN+rVV10 single point with band energies, 2 runs (24 atoms, 32 k-points): 9 s (bands at 12 k-points) and 88 s (bands at 71 k-points) on 16 vCPUs.", "r²SCAN+rVV10+SOC single point with band energies (24 atoms, 20 k-points, bands at 14 k-points): 73 s on 16 vCPUs (Intel Xeon).", "Together these used 83 vCPU-minutes."]}}